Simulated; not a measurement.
{"formula": "Mg4SnSe6", "space_group": "Cc", "property": "point defect", "of": {"defect": "Mg on Sn's site"}, "method": {"name": "HSE06 supercell at one k-point, with the atoms held where r²SCAN+rVV10 left them after a search in PBEsol, and corrected for its size", "program": "VASP 6.6.1, with our DFT code for the band gap and the permittivities, and pydefect 0.10.1 for the correction", "known_error": "This sort of defect wasn't checked systematically, but donors' levels deeper than 0.1 eV were 0.3 eV from measured ones on average, and anion vacancies' 0.5 eV; it binds localised holes less deeply than our study in r²SCAN, by up to 2 eV in the widest gaps."}, "notes": ["Charges from 0 to −2 were calculated, in a supercell of 66 atoms whose images lie 12.8 Å apart. There, at one mean-value k-point, away from Γ, VASP relaxed ten defect structures with PBEsol, and then, with r²SCAN+rVV10, the best at each charge that the defect held. A relaxation stops, often at its first step in the second functional, once it is predicted to gain under 4 meV more in the first or 8 meV in the second, and that gain is counted. One that runs out of steps may have up to 50 meV left. The size correction (after Kumagai and Oba) uses a static permittivity of 9.3 to 11.1 by axis.", "This Mg has no valence electron left to give once the defect's charge is −2, so at 0 the further holes are on the host's atoms. Only the nearest neighbours are listed, so longer bonds may be left out.", "The remaining notes are on the crystal's structure and ground state.", "The gap in r²SCAN+rVV10 is typically 20 to 30% too narrow, by our tests."], "caution": "Some of these results are doubtful; see the notes after them.", "values": {"host_band_gap_eV": 2.68, "stable_charges": [0, -2], "further_charges_may_be_stable": true, "transition_levels": [{"charges": "0/-2", "above_valence_band_eV": 1.48, "below_conduction_band_eV": 1.2}]}, "structure": {"cell": {"a": 12.886, "b": 7.339, "c": 13.01, "beta": 108.16}, "sites": [["Mg", "4a", 0, 0.1007, 0], ["Mg", "4a", 0.1253, 0.1031, 0.7897], ["Mg", "4a", 0.152, 0.3814, 0.4848], ["Mg", "4a", 0.3499, 0.1494, 0.1223], ["Sn", "4a", 0.4153, 0.2772, 0.7435], ["Se", "4a", 0.0331, 0.2228, 0.5891], ["Se", "4a", 0.1172, 0.2661, 0.2883], ["Se", "4a", 0.1707, 0.266, 0.9825], ["Se", "4a", 0.3288, 0.0164, 0.8035], ["Se", "4a", 0.345, 0.2156, 0.5418], ["Se", "4a", 0.3928, 0.4018, 0.2919]], "relaxed_in": "r²SCAN+rVV10", "starting_structure": "a calculated one from the Alexandria database"}, "ground_state": {"method": "r²SCAN+rVV10", "program": "our DFT code", "energy_above_hull_meV_per_atom": 100, "magnetic_order": "none"}, "notes_on_the_results": {"notes": ["VASP then ran HSE06 on four of the defect's structures and on the perfect cell, with the atoms held. Those are the states that were stable in r²SCAN or might become so, and the hybrid hasn't tested any other charge. The valence-band top is the perfect cell's highest level, moved by r²SCAN's step from its k-point to the true top, and the gap of 2.7 eV is HSE06's by our DFT code. These values leave out spin–orbit coupling, which narrows the ground state's gap by 0.07 eV.", "As the Fermi level rises through the gap, the defect's charge goes from 0 to −2. (0/−2) lies 1.48 eV above the valence-band top and 1.20 eV below the conduction-band bottom. It takes more than one electron at once (negative U), and there the charge −1 lies 0.20 eV higher. No positive state was found to be stable in the gap.", "Counting from the valence-band top, the study from r²SCAN+rVV10's energies, in the same gap, has (0/−1) unsettled at 1.31 eV; (−1/−2) at 1.57 eV. That study's energy at a charge of −1 isn't plain r²SCAN's, whose self-interaction tends to spread a carrier. The trapped hole's energy is taken from its orbital, as calculated in the same structure without that carrier.", "At a charge of −2, it has 4 Se at 2.43 to 2.53 Å, where Sn had 4 Se at 2.46 to 2.54 Å, and one Mg atom has moved 0.9 Å towards the defect's site. At a charge of 0, it has 4 Se at 2.42 to 2.68 Å, where Sn had 4 Se at 2.46 to 2.54 Å, and lies 0.6 Å off the site, and 3 Se atoms have moved 0.7 to 0.9 Å off their sites, and two Se have formed a bond of 2.47 Å.", "With self-interaction taken out, the study in r²SCAN traps a hole 1.57 eV from the valence-band top, at a charge of −1. Methods can differ by half an eV or more on such a carrier, even on one structure.", "No run was made at a positive charge, since the search stops where PBEsol shows no level of the defect's own for more holes, so such a state isn't ruled out.", "HSE06 often makes so wide a gap too narrow, by a few tenths of an eV or, in the widest, by over 2 eV, so levels may lie further from one edge or both than is given, and one just inside the true gap may be missed."]}, "run_times": {"this_property": ["Our DFT code, r²SCAN single point (22 atoms, 18 k-points): 14 s on 4 vCPUs (AMD EPYC).", "Our DFT code, r²SCAN single point (22 atoms, 64 k-points): 22 s on 16 vCPUs (Intel Xeon).", "Our DFT code, r²SCAN single point with band energies, 4 runs (22 atoms): from 17 s (32 k-points, bands at 4 k-points) to 44 s (18 k-points, bands at 61 k-points) on 16 vCPUs (Intel Xeon), summing to 1.9 min.", "Our DFT code, HSE06 single point with band energies (22 atoms, 18 k-points, bands at 1 k-point): 2.5 min on 32 vCPUs (Intel Xeon).", "Our DFT code, r²SCAN DFPT Γ-point phonons, permittivity and Born charges with their ground state (22 atoms, 30 k-points, further k-points of its own for the field's response): 5.4 min on 16 vCPUs (Intel Xeon).", "pydefect, finite-size charge corrections, 18 runs: 2 to 4 s each on 4 vCPUs (Intel Xeon), summing to 45 s.", "Its runs, timed or not, include those on the perfect crystal, and the semilocal search for the defect's structures."]}}